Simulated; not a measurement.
{"formula": "ScGa2Al6", "space_group": "C2/m", "property": "plasma frequency and Fermi velocity", "method": {"name": "r²SCAN", "program": "The DFT code and BoltzTraP2 26.3.1", "known_error": "In our tests on 28 metals, its plasma frequencies missed the measured ones by 13% in the median and were mostly too high, most of all in the magnets Fe and FeSn, at 1.7 and 2.6 times the measured."}, "notes": ["BoltzTraP2 interpolated the bands from 2998 irreducible k-points. The sums over the Fermi surface are at 300 K, without spin–orbit coupling. The plasma frequency is Drude's, unscreened. All electrons are taken to have one mean free path λ, which isn't calculated. Correlations that make electrons heavier are left out."], "structure": {"cell": {"a": 13.043, "b": 3.938, "c": 6.274, "beta": 110.32}, "sites": [["Sc", "2a", 0, 0, 0], ["Ga", "4i", 0.441, 0, 0.6591], ["Al", "4i", 0.1132, 0, 0.66], ["Al", "4i", 0.2261, 0, 0.3298], ["Al", "4i", 0.3304, 0, 0.9968]], "relaxed_in": "r²SCAN", "starting_structure": "a calculated one from the Alexandria database"}, "values": {"plasma_frequency_eV": 6.53, "rms_fermi_velocity_1e5_m_per_s": 7.88, "resistivity_times_mean_free_path_1e-16_ohm_m2": 9.94, "lowest_plasma_frequency_eV": 5.82, "highest_plasma_frequency_eV": 7.32, "resistivity_times_mean_free_path_along_best_axis_1e-16_ohm_m2": 8.48, "resistivity_times_mean_free_path_along_worst_axis_1e-16_ohm_m2": 12.0}, "ground_state": {"method": "r²SCAN", "program": "dft", "energy_above_hull_meV_per_atom": 99, "magnetic_order": "none"}, "notes_on_the_results": {"notes": ["The plasma frequency is 7.32 eV at 6° from a, 6.36 along b and 5.82 at 6° from the normal to the ab plane, with a root mean square of 6.53. On their own k-mesh, these sums have 0.44 states per eV and atom at the Fermi level.", "The resistivity times λ is 8.48 × 10⁻¹⁶ Ω m² at 4° from a, 9.93 along b and 12.0 at 4° from the normal to the ab plane, with a harmonic mean of 9.94."]}, "run_times": {"this_property": ["r²SCAN single point with band energies, 8 runs (9 atoms, 320 k-points): from 5 s (bands at 146 k-points) to 31 s (bands at 1,074 k-points) on 16 vCPUs, summing to 1.7 min.", "BoltzTraP2, band interpolation and Boltzmann transport, 4 runs (9 atoms, 6 bands): from 10 s (146 irreducible k-points) to 59 s (2,998 irreducible k-points) on 4 vCPUs (AMD EPYC), summing to 95 s.", "Together these used 33 vCPU-minutes."]}}